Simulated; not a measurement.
{"formula": "CeUPu2N4", "space_group": "P2/m", "property": "magnetic ground state among collinear orders", "method": {"name": "r²SCAN", "program": "dft", "known_error": "On compounds of Ce, Yb and the actinides in our tests, it told rightly whether a magnet has a net moment or is an antiferromagnet in 29 of 41, and gave moments to 30 of 43 that have no magnetic order."}, "notes": ["The moments are spins alone, and a site's is that within a sphere whose radius is about 0.4 of its atom's shortest bond.", "A label such as Pu1 counts that element's sites, in the structure's order.", "The values with spin–orbit coupling rest on a further run, with no atom moved and the spins started along c. All the others leave it out. A small change in an actinide's spin doesn't show that the coupling matters little.", "r²SCAN leaves the 4f electron of trivalent Ce at the Fermi level, which can make an insulator a metal. A partly filled 4f shell has several states in r²SCAN, and a calculation can end in one that is up to 0.1 eV per atom above the lowest.", "A partly filled 5f shell has several states in r²SCAN, and a calculation can end in one that is up to 0.1 eV per atom above the lowest, with another gap and another ranking of the magnetic orders. In our tests, r²SCAN's volumes for metals with moments on uranium, plutonium or americium ran from 6% too small to 15% too large. In our tests against measurement, r²SCAN bound U₂N₃ too strongly, by 0.12 to 0.15 eV per atom, though it had UN's formation energy right.", "The moments on uranium and plutonium are the spins alone, without the orbital moment, which opposes the spin and is usually as large or larger. The real moments on uranium and plutonium, and their order, may be quite different, and in many such metals they vanish. With five 5f electrons plutonium's real moment is about 1 μB at most, and with six it is zero, so a larger spin here doesn't mean a larger real moment.", "r²SCAN can give a metal moments that are too large, or that the real one lacks, and can choose the wrong order.", "The moment on Ce is the spin alone, without the orbital moment, which opposes the spin and is usually larger."], "caution": "Some of these results are doubtful; see the notes after them.", "values": {"magnetic_order": "ferrimagnetic", "kind_of_order_is_decided_in_this_method": true, "net_moment_μB_per_formula_unit": 9.52, "magnetisation_T": 0.9, "site_moments_μB": {"Ce": 0.36, "U": -0.99, "Pu1": 4.59, "Pu2": 4.27, "N1": -0.06, "N2": -0.09}, "spin_polarisation_at_fermi_level_percent": -26, "with_spin_orbit": {"sizes_of_spin_moments_μB": {"Ce": 0.3, "U": 0.59, "Pu": {"from": 4.05, "to": 4.35}}, "net_spin_moment_μB_per_formula_unit": 9.41}, "without_it_on_the_same_k_points": {"sizes_of_spin_moments_μB": {"Ce": 0.38, "U": 0.97, "Pu": {"from": 4.28, "to": 4.59}}, "net_spin_moment_μB_per_formula_unit": 9.58}, "list_of_orders": [{"order": "parallel spins on Ce, Pu1 and Pu2 with U opposed", "energy_meV_per_magnetic_atom": 0}, {"order": "spins opposed in none of the Pu1–Pu2 pairs at 3.51 Å, none of the Pu1–Pu1 pairs at 3.51 Å and all at 6.10 Å", "energy_meV_per_magnetic_atom": 23}, {"order": "spins opposed in half of the Pu1–Pu2 pairs at 3.51 Å, none of the Pu1–Pu1 pairs at 3.51 Å and all at 6.10 Å (0.3 μB on Ce)", "energy_meV_per_magnetic_atom": 28}, {"order": "spins opposed in all of the Pu1–Pu2 pairs at 3.51 Å, none of the Pu1–Pu1 pairs at 3.51 Å and none at 6.10 Å", "energy_meV_per_magnetic_atom": 68}]}, "structure": {"cell": {"a": 6.1, "b": 3.51, "c": 6.071, "beta": 109.11}, "sites": [["Ce", "1a", 0, 0, 0], ["U", "1f", 0, 0.5, 0.5], ["Pu", "1e", 0.5, 0.5, 0], ["Pu", "1g", 0.5, 0, 0.5], ["N", "2m", 0.23, 0, 0.7296], ["N", "2n", 0.2364, 0.5, 0.2646]], "relaxed_in": "r²SCAN", "starting_structure": "a calculated one from the Alexandria database"}, "ground_state": {"method": "r²SCAN", "program": "dft", "energy_above_hull_meV_per_atom": 0}, "notes_on_the_results": {"notes": ["By their coarse meshes of k-points, the list's energies can be several meV off.", "The polarisation is averaged over about 0.1 eV, and is negative since it favours the minority spin.", "Spins are opposed in all of the Pu2–U pairs at 3.52 Å and in all of the Pu1–U pairs at 3.53 Å. The pairs of U and Pu spins that N bridges at over 140° are Pu–N–U at 4.96 Å (180°) and 4.98 Å (175°), all opposed.", "This is the lowest state found from 16 collinear starts. The list's distances and energies, per U or Pu atom, are from rougher runs with fewer k-points, on the structure relaxed from parallel spins. With the two compared states relaxed and with the full k-points, the best other state whose large spins aren't parallel lies 7.0 meV per U or Pu atom higher. The list leaves out further states, from +45 up.", "DFT can miss strong correlation in the 5f bands of uranium and plutonium, so the real states at the Fermi level may be quite different.", "Spin–orbit coupling takes the ground state's density of states at the Fermi level from 0.47 to 0.61 per eV per atom."]}}